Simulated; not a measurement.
{"formula": "TlSbSeS", "space_group": "P-1", "property": "relaxed structure and formation energy", "method": {"name": "r²SCAN+rVV10", "program": "our DFT code", "known_error": "On compounds with a large volume per atom in our tests, it missed measured formation enthalpies by 0.06 eV per atom and volumes by 1.7% on average. Its competing phases and elements may have used any of our builds. Put on one zero, their energies agreed within 0.13 meV per atom in nine of ten, but about one magnetic run in fifty ended in another state."}, "notes": ["The values with spin–orbit coupling rest on a further run, with no atom moved. All the others leave it out. In our tests on six compounds, our DFT code and VASP differed by 0.01 eV per atom on average in the coupling's effect on the formation energy.", "The hull is built from a list of measured and predicted phases of these elements, in the same method. Most of those were relaxed by a learned potential and then loosely by DFT, which in a few left the potential's cell as it was.", "Without spin–orbit coupling, which lowers free atoms of Tl, Pb, Bi and Po, the cohesive energy is too high.", "Our list of phases has no other structure of this formula, so none was compared.", "Without spin–orbit coupling, a narrow gap in r²SCAN+rVV10 of a compound of Sb, Te, Hg or Tl can be too wide as well as too narrow."], "values": {"formation_energy_eV_per_atom": -0.389, "energy_above_hull_meV_per_atom": 15, "cohesive_energy_eV_per_atom": 3.12, "band_gap_eV": 0.95, "gap_is_direct": false, "least_direct_gap_eV": 1.14, "density_g_per_cm3": 6.43, "volume_Å3_per_atom": 28.22, "magnetic_order": "none", "formation_energy_with_spin_orbit_eV_per_atom": -0.349, "band_gap_with_spin_orbit_eV": 0.9, "least_direct_gap_with_spin_orbit_eV": 1.11, "dimensions_of_bonding": 3, "is_polar": false, "nearest_neighbours_Å": {"Sb–S": 2.47, "Sb–Se": 2.58, "Tl–S": 3.08}, "neighbours": {"Tl": "3 S (1 at 3.08, 1 at 3.25 and 1 at 3.45 Å), 3 Se (1 at 3.17, 1 at 3.22 and 1 at 3.28 Å) and 1 Sb at 3.66 Å", "Sb": "2 S at 2.47 and 2.62 Å, 2 Se at 2.58 and 3.04 Å and 1 Tl at 3.66 Å [SbS₂Se₂, all to one side, with angles of 83 to 171°; 1 more Se at 3.61 Å]", "Se": "2 Sb at 2.58 and 3.04 Å and 3 Tl (1 at 3.17, 1 at 3.22 and 1 at 3.28 Å)", "S": "2 Sb at 2.47 and 2.62 Å (94° apart) and 3 Tl (1 at 3.08, 1 at 3.25 and 1 at 3.45 Å)"}, "shortest_distances_of_other_pairs_Å": {"Sb–Sb": 3.72, "Tl–Tl": 3.83}, "lowest_mixture_of_other_formulas": [{"formula": "TlSbS2", "space_group": "P-1", "share_of_atoms": 0.5, "formation_energy_eV_per_atom": -0.419}, {"formula": "TlSbSe2", "space_group": "P2_1/m", "share_of_atoms": 0.5, "formation_energy_eV_per_atom": -0.389, "structure_is_from": "the Materials Project"}], "energy_above_that_mixture_meV_per_atom": 15}, "structure": {"cell": {"a": 6.14, "b": 6.333, "c": 7.06, "alpha": 72.11, "beta": 59.8, "gamma": 81.96}, "sites": [["Tl", "2i", 0.1156, 0.3692, 0.2161], ["Sb", "2i", 0.3737, 0.0979, 0.7585], ["Se", "2i", 0.2147, 0.839, 0.2501], ["S", "2i", 0.4432, 0.733, 0.6814]], "relaxed_in": "r²SCAN+rVV10", "before_relaxation": {"source": "a calculated one, made by putting other elements into a structure from the Materials Project or the Crystallography Open Database and relaxing it with the learned potential PET-OMat", "space_group": "P-1", "cell": {"a": 6.345, "b": 6.673, "c": 7.114, "alpha": 69.38, "beta": 66.75, "gamma": 89.49}, "sites": [["Tl", "2i", 0.1259, 0.3574, 0.236], ["Sb", "2i", 0.4057, 0.0887, 0.7433], ["Se", "2i", 0.196, 0.8561, 0.235], ["S", "2i", 0.407, 0.736, 0.7046]]}}, "repeats": [{"of": "relaxation and ground state", "report": ["VASP relaxed TlSbSeS again in r²SCAN+rVV10, from our DFT code's structure but with its own starting spins, with VASP's own PAW files and energies of the elements. Our DFT code's values are in brackets.", "It has space group P-1, with a = 6.144 Å (6.140 Å), b = 6.341 Å (6.333 Å), c = 7.060 Å (7.060 Å), α = 71.88° (72.11°), β = 60.14° (59.80°), γ = 81.93° (81.96°), and no atom shifted by more than 0.012 Å within the cell.", "Formation energy: −0.391 eV per atom (−0.389).", "Volume: 28.33 Å³ per atom (28.22).", "Gap: 0.95 eV (0.95)."], "run_times": {"this_calculation": ["The learned potential PET-OMat, finite-difference Hessian to precondition DFT's relaxation, 2 runs (8 atoms): 12 to 15 s each on 4 vCPUs (Intel Xeon)."]}}], "notes_on_the_results": {"notes": ["DFT reaches this structure both by itself and after a learned potential has taken the relaxation's first steps. No distortion of lower symmetry was looked for, except any that an order of spins or orbitals brings, so the crystal may be unstable against one.", "Through its 3 Se and 3 S, Tl shares edges with 4 Tl and 3 Sb, and corners with 4 Tl (Tl–S/Se–Tl 152 to 154°) and 6 Sb. Through its 2 Se and 2 S, Sb shares edges with 3 Tl and 2 Sb, and corners with 6 Tl.", "The formation energy is relative to hcp Tl, rhombohedral Sb, trigonal Se and orthorhombic S₈.", "No moments survive from a start with parallel spins.", "The band gap is indirect, from the zone-boundary point k = (0.5, 0.5, 0.5) to the zone-boundary point k = (0.5, 0, 0.5). The least direct gap lies at the zone-boundary point k = (0.5, 0.5, 0.5). Here k is in the reciprocal axes of the conventional cell."]}, "run_times": {"relaxation_and_ground_state": ["The learned potential PET-MAD, first guess at the structure, which DFT may not use (8 atoms): 13 s on 4 vCPUs (Intel Xeon).", "Our DFT code, r²SCAN+rVV10 single point, 3 runs (8 atoms): from 8 s (60 k-points) to 14 s (36 k-points, spin-polarised) on 4 vCPUs, summing to 31 s.", "Our DFT code, r²SCAN+rVV10 relaxation, 5 runs (8 atoms): from 11 s (48 k-points, 2 steps) to 81 s (180 k-points, 9 steps) on 4 vCPUs, summing to 2.6 min.", "Our DFT code, r²SCAN+rVV10 single point with band energies, 3 runs (8 atoms, 100 k-points): from 6 s (bands at 15 k-points) to 62 s (bands at 341 k-points) on 4 vCPUs, summing to 77 s.", "Our DFT code, r²SCAN+rVV10+SOC single point with band energies (8 atoms, 60 k-points, bands at 13 k-points): 20 s on 4 vCPUs (AMD EPYC 9R45).", "Together these used 20 vCPU-minutes."]}}